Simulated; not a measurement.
{"formula": "Rb2SnBr4", "space_group": "Cmmm", "property": "Mössbauer parameters", "of": {"nucleus": "119Sn"}, "method": {"name": "r²SCAN+rVV10", "program": "dft", "known_error": "In our tests its isomer shifts missed 27 measured ones by 0.12 mm/s on average, and its splittings were typically a quarter off, and too large for tin(II)."}, "notes": ["The parameters are for atoms at rest. Velocities are for the γ ray of 23.87 keV. The splitting has the sign of eQVzz, for the excited level's tabulated quadrupole moment Q of −132 mb (Stone, IAEA, INDC(NDS)-0833, 2021).", "The isomer shift is against CaSnO₃ or SnO₂, from the density at the nucleus by a straight line that is fitted to the measured shifts of 27 sites. How well it ranks similar crystals hasn't been tested.", "Spin–orbit coupling is left out, which can move the gradients at and beside Sn. In our tests it moved some heavy elements' by next to nothing, and Bi's in Bi₂Se₃ by over half.", "Where the asymmetry is near 1, the signs and Vzz's axis say little.", "The remaining notes are on the crystal's structure and ground state.", "The gap of a halide in r²SCAN+rVV10 is typically 25 to 35% too narrow, by our tests."], "values": {"sites": {"Sn": {"isomer_shift_mm_per_s": 4.25, "quadrupole_splitting_mm_per_s": -0.25, "Vzz_1e21_V_per_m2": 2.73, "asymmetry": 0.88, "Vzz_axis": "along a"}}}, "structure": {"cell": {"a": 10.026, "b": 13.468, "c": 4.494}, "sites": [["Rb", "4e", 0.25, 0.25, 0], ["Sn", "2c", 0.5, 0, 0.5], ["Br", "4g", 0.2979, 0, 0], ["Br", "4j", 0, 0.279, 0.5]], "relaxed_in": "r²SCAN+rVV10", "starting_structure": "a calculated one from the Alexandria database"}, "ground_state": {"method": "r²SCAN+rVV10", "program": "dft", "energy_above_hull_meV_per_atom": 63, "magnetic_order": "none"}, "notes_on_the_results": {"notes": ["By Löwdin's projections, Sn's valence shell holds 1.96 s and 1.43 p electrons, of which the p orbital along the axis of Vzz holds 0.45 electrons, and the two across it 0.49 each on average. These counts move charge from anions to cations, so they compare only between sites with like neighbours, and to about 0.03 electron. In our tests an imbalance of under 0.2 electron followed the gradient poorly. In a few test crystals an s electron was worth about +3.6 mm/s of shift, and a p electron −0.4."]}, "run_times": {"this_property": ["r²SCAN+rVV10 single point with electric field gradients (7 atoms, 144 k-points): 20 s on 4 vCPUs (Intel Xeon).", "r²SCAN+rVV10 single point (7 atoms, 144 k-points): 19 s on 4 vCPUs (Intel Xeon).", "Together these used 2.6 vCPU-minutes."]}}